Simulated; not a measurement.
{"formula": "Hg", "space_group": "P6/mmm", "property": "Raman spectrum", "method": {"name": "harmonic modes at Γ, from force constants by perturbation theory in r²SCAN", "program": "The DFT code, with our own scripts for the modes and their symmetries", "known_error": "In our tests on 8 metals, half of 23 measured Raman lines were met within 2.1%, but three were 13 to 15% off."}, "notes": ["The lines' areas aren't calculated.", "The k-points can move a metal's low modes far: in our tests a denser mesh raised one by half in one metal, and made a large imaginary one real in another.", "The values leave out spin–orbit coupling."], "caution": "Some of these results are doubtful; see the notes after them.", "structure": {"cell": {"a": 5.439, "c": 3.169}, "sites": [["Hg", "1a", 0, 0, 0], ["Hg", "2d", "1/3", "2/3", 0.5]], "relaxed_in": "r²SCAN", "starting_structure": "a calculated one from the Materials Project"}, "values": {"lines_allowed_by_symmetry": 1, "strongest_line_cm-1": 60, "strongest_line_percent_of_area": null, "strongest_line_efficiency_1e-9_per_cm_per_sr": null, "total_efficiency_1e-9_per_cm_per_sr": null, "lines": [{"frequency_cm-1": 60, "symmetry": "E2g"}], "optical_modes_by_where_symmetry_allows_them": {"Raman": "E2g", "infrared": "A2u + E1u", "neither Raman nor infrared": "B1g"}}, "ground_state": {"method": "r²SCAN", "program": "dft", "energy_above_hull_meV_per_atom": 0, "magnetic_order": "none"}, "notes_on_the_results": {"notes": ["In r²SCAN the crystal has no gap, so any laser would be in resonance.", "The lowest frequency is too near zero to tell whether the crystal would distort, since for such a vibration a real one under 20 cm⁻¹ can't be told from an imaginary one.", "Its harmonic spectrum, by frozen waves, has a mode of 9i cm⁻¹ at L, so the crystal may distort at 0 K, and all of this is for the undistorted structure."]}, "run_times": {"this_property": ["r²SCAN DFPT Γ-point phonons with their ground state (3 atoms, 3,024 k-points): 82 s on 16 vCPUs (AMD EPYC)."]}}